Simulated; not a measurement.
{"formula": "KZn2(HPO4)(PO4)", "space_group": "P-1", "property": "electric field gradients and quadrupole couplings", "method": {"name": "r²SCAN", "program": "dft", "known_error": "In our tests on 74 crystals, 83 quadrupole couplings of various elements lay typically 10% from the measured ones, and within 25% four times in five, though small ones can be far off."}, "notes": ["The gradients are for atoms at rest. Vzz is the tensor's principal value of largest size. A coupling is the size of eQVzz/h, for the isotope's tabulated quadrupole moment Q (Stone, IAEA, INDC(NDS)-0833, 2021). A site's number counts its element's sites in the structure's order.", "Our tests had no ²H. Where water or a CH₃, NH₃ or NH₄ group turns, a measured coupling is an average, and can be far smaller.", "The remaining notes are on the crystal's structure and ground state.", "The gap in r²SCAN is typically 20 to 30% too narrow, by our tests."], "caution": "Some of these results are doubtful; see the notes after them.", "values": {"sites": {"K": {"Vzz_1e21_V_per_m2": -1.53, "asymmetry": 0.64, "isotope": "39K", "quadrupole_coupling_size_MHz": 2.22, "highest_NQR_line_MHz": 1.19}, "Zn1": {"Vzz_1e21_V_per_m2": 3.53, "asymmetry": 0.76, "Vzz_axis": "at 85° to its shortest bond (to O)", "isotope": "67Zn", "quadrupole_coupling_size_MHz": 10.4, "highest_NQR_line_MHz": 2.87}, "Zn2": {"Vzz_1e21_V_per_m2": 1.58, "asymmetry": 0.94, "Vzz_axis": "at 83° to its shortest bond (to O)", "isotope": "67Zn", "quadrupole_coupling_size_MHz": 4.66, "highest_NQR_line_MHz": 1.25}, "H": {"Vzz_1e21_V_per_m2": 2.67, "asymmetry": 0.13, "isotope": "2H", "quadrupole_coupling_size_MHz": 0.185, "highest_NQR_line_MHz": 0.144}, "P1": {"Vzz_1e21_V_per_m2": 2.78, "asymmetry": 0.48}, "P2": {"Vzz_1e21_V_per_m2": 1.9, "asymmetry": 0.21}, "O1": {"Vzz_1e21_V_per_m2": 9.13, "asymmetry": 0.29, "isotope": "17O", "quadrupole_coupling_size_MHz": 5.65, "highest_NQR_line_MHz": 1.67}, "O2": {"Vzz_1e21_V_per_m2": 8.57, "asymmetry": 0.98, "isotope": "17O", "quadrupole_coupling_size_MHz": 5.31, "highest_NQR_line_MHz": 1.41}, "O3": {"Vzz_1e21_V_per_m2": 9.74, "asymmetry": 0.31, "isotope": "17O", "quadrupole_coupling_size_MHz": 6.03, "highest_NQR_line_MHz": 1.78}, "O4": {"Vzz_1e21_V_per_m2": 10.1, "asymmetry": 0.25, "isotope": "17O", "quadrupole_coupling_size_MHz": 6.27, "highest_NQR_line_MHz": 1.86}, "O5": {"Vzz_1e21_V_per_m2": 11.8, "asymmetry": 0.84, "isotope": "17O", "quadrupole_coupling_size_MHz": 7.29, "highest_NQR_line_MHz": 1.98}, "O6": {"Vzz_1e21_V_per_m2": 8.97, "asymmetry": 0.68, "isotope": "17O", "quadrupole_coupling_size_MHz": 5.55, "highest_NQR_line_MHz": 1.55}, "O7": {"Vzz_1e21_V_per_m2": 8.79, "asymmetry": 0.46, "isotope": "17O", "quadrupole_coupling_size_MHz": 5.44, "highest_NQR_line_MHz": 1.57}, "O8": {"Vzz_1e21_V_per_m2": 10.5, "asymmetry": 0.15, "isotope": "17O", "quadrupole_coupling_size_MHz": 6.49, "highest_NQR_line_MHz": 1.94}}}, "structure": {"cell": {"a": 5.2, "b": 8.848, "c": 9.453, "alpha": 97.1, "beta": 101.8, "gamma": 107.02}, "sites": [["K", "2i", 0.0939, 0.3026, 0.3201], ["Zn", "2i", 0.1858, 0.8868, 0.109], ["Zn", "2i", 0.2752, 0.3843, 0.7643], ["H", "2i", 0.4645, 0.9237, 0.606], ["P", "2i", 0.3514, 0.7503, 0.3961], ["P", "2i", 0.4126, 0.2452, 0.0532], ["O", "2i", 0.0871, 0.6073, 0.3299], ["O", "2i", 0.2134, 0.2332, 0.8991], ["O", "2i", 0.2451, 0.1129, 0.1211], ["O", "2i", 0.3142, 0.7758, 0.9657], ["O", "2i", 0.3471, 0.8095, 0.5606], ["O", "2i", 0.3599, 0.8921, 0.3161], ["O", "2i", 0.3913, 0.3006, 0.5967], ["O", "2i", 0.464, 0.4067, 0.1514]], "relaxed_in": "r²SCAN", "starting_structure": "a measured one from the Crystallography Open Database"}, "ground_state": {"method": "r²SCAN", "program": "dft", "energy_above_hull_meV_per_atom": 0, "magnetic_order": "none"}, "notes_on_the_results": {"notes": ["Where the asymmetry is near 1, Vzz's sign and axis say little."]}, "run_times": {"this_property": ["r²SCAN single point with electric field gradients (28 atoms, 112 k-points): 22 s on 16 vCPUs (AMD EPYC)."]}}